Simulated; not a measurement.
{"formula": "La13Gd3O24", "space_group": "P1", "property": "relaxed structure and formation energy", "method": {"name": "r²SCAN", "program": "dft", "known_error": "On oxides and halides in our tests, it missed measured formation enthalpies by 0.07 eV per atom and volumes by 1% on average. Its competing phases and elements may have used any of our builds. Put on one zero, their energies agreed within 0.13 meV per atom in nine of ten, but about one magnetic run in fifty ended in another state."}, "notes": ["A learned potential took the relaxation's first steps, and DFT finished it. No distortion of lower symmetry was looked for, except any that an order of spins or orbitals brings, so the crystal may be unstable against one.", "The hull is built from a list of measured and predicted phases of these elements, in the same method. Most of those were relaxed by a learned potential and then loosely by DFT, which in a few left the potential's cell as it was.", "A label such as La1 counts that element's sites, in the structure's order.", "The formation energy is relative to double hcp La, ferromagnetic hcp Gd and O₂ molecules.", "The gap in r²SCAN is typically 20 to 30% too narrow, by our tests.", "r²SCAN can choose the wrong magnetic order, or give one to a crystal that really has none."], "caution": "Some of these results are doubtful; see the notes after them.", "values": {"formation_energy_eV_per_atom": -3.68, "energy_above_hull_meV_per_atom": 10, "cohesive_energy_eV_per_atom": 6.96, "band_gap_eV": 3.95, "gap_is_direct": false, "least_direct_gap_eV": 4.04, "density_g_per_cm3": 6.18, "volume_Å3_per_atom": 17.89, "magnetic_order": "ferrimagnetic", "kind_of_order_is_decided_in_this_method": false, "net_moment_μB_per_formula_unit": 7.0, "dimensions_of_bonding": 3, "is_polar": true, "nearest_neighbours_Å": {"Gd–O": 2.3, "La–O": 2.38}, "neighbours": {"La1, La2, La3, La4, La5, La6, La7, La8, La9, La10, La11, La12 and La13": "6 O at 2.38 to 2.55 Å", "Gd1, Gd2 and Gd3": "6 O at 2.30 to 2.44 Å", "O1 and O14": "3 La at 2.39 to 2.43 Å and 1 Gd at 2.39 to 2.41 Å", "O2, O3, O4, O8, O11, O15, O16, O17, O18, O19 and O21": "4 La at 2.38 to 2.54 Å", "O5, O9, O10 and O23": "2 Gd at 2.31 to 2.44 Å and 2 La at 2.40 to 2.44 Å", "O6, O7, O12, O13, O22 and O24": "1 Gd at 2.30 to 2.35 Å and 3 La at 2.41 to 2.52 Å", "O20": "2 Gd at 2.34 and 2.35 Å and 2 La at 2.47 and 2.55 Å"}, "shortest_distances_of_other_pairs_Å": {"La–Gd": 3.68, "Gd–Gd": 3.73, "La–La": 3.73}, "lowest_mixture_of_other_formulas": [{"formula": "La2O3", "space_group": "P-3m1", "share_of_atoms": 0.812, "formation_energy_eV_per_atom": -3.683, "structure_is_from": "the Materials Project"}, {"formula": "Gd2O3", "space_group": "Ia-3", "share_of_atoms": 0.188, "formation_energy_eV_per_atom": -3.722, "structure_is_from": "the Materials Project"}], "energy_above_that_mixture_meV_per_atom": 10}, "structure": {"cell": {"a": 9.745, "b": 9.745, "c": 9.749, "alpha": 109.39, "beta": 109.36, "gamma": 109.35}, "sites": [["La", "1a", 0, 0, 0], ["La", "1a", 0.0005, 0.5007, 0.4927], ["La", "1a", 0.2488, 0.7742, 0.0276], ["La", "1a", 0.2489, 0.2748, 0.5248], ["La", "1a", 0.2789, 0.0292, 0.8045], ["La", "1a", 0.4693, 0.7459, 0.7748], ["La", "1a", 0.4973, 0.0503, 0.551], ["La", "1a", 0.5256, 0.3094, 0.2746], ["La", "1a", 0.7203, 0.5273, 0.7506], ["La", "1a", 0.7492, 0.776, 0.5222], ["La", "1a", 0.7522, 0.2866, 0.0269], ["La", "1a", 0.7782, 0.0241, 0.3004], ["La", "1a", 0.9761, 0.2516, 0.7779], ["Gd", "1a", 0.0293, 0.8047, 0.2744], ["Gd", "1a", 0.2201, 0.5291, 0.2443], ["Gd", "1a", 0.5002, 0.5598, 0.0589], ["O", "1a", 0.0102, 0.0403, 0.2595], ["O", "1a", 0.0168, 0.0185, 0.7565], ["O", "1a", 0.0198, 0.2902, 0.5615], ["O", "1a", 0.2115, 0.7495, 0.7576], ["O", "1a", 0.2297, 0.509, 0.9939], ["O", "1a", 0.2297, 0.0236, 0.5431], ["O", "1a", 0.2631, 0.5182, 0.4894], ["O", "1a", 0.2766, 0.0447, 0.0642], ["O", "1a", 0.282, 0.7966, 0.2931], ["O", "1a", 0.4762, 0.5417, 0.2919], ["O", "1a", 0.4799, 0.2653, 0.489], ["O", "1a", 0.4875, 0.5051, 0.8005], ["O", "1a", 0.5063, 0.3136, 0.0145], ["O", "1a", 0.5165, 0.8081, 0.0539], ["O", "1a", 0.5218, 0.0123, 0.788], ["O", "1a", 0.7129, 0.0063, 0.5111], ["O", "1a", 0.7232, 0.7881, 0.768], ["O", "1a", 0.7372, 0.2401, 0.2523], ["O", "1a", 0.762, 0.313, 0.7924], ["O", "1a", 0.7763, 0.7546, 0.2736], ["O", "1a", 0.7856, 0.5458, 0.5358], ["O", "1a", 0.9806, 0.7382, 0.0068], ["O", "1a", 0.9862, 0.5534, 0.2656], ["O", "1a", 1.0008, 0.2607, 0.0472]], "relaxed_in": "r²SCAN", "before_relaxation": {"source": "a guess, made by putting other elements into another crystal's structure, and relaxing or resizing it with learned potentials", "space_group": "P1", "cell": {"a": 9.742, "b": 9.743, "c": 9.744, "alpha": 109.45, "beta": 109.44, "gamma": 109.44}, "sites": [["La", "1a", 0, 0, 0], ["La", "1a", 0.0002, 0.4998, 0.4931], ["La", "1a", 0.2484, 0.7743, 0.0275], ["La", "1a", 0.2487, 0.2751, 0.5254], ["La", "1a", 0.2782, 0.0282, 0.8042], ["La", "1a", 0.4694, 0.746, 0.7753], ["La", "1a", 0.4971, 0.0508, 0.5515], ["La", "1a", 0.5258, 0.3088, 0.2747], ["La", "1a", 0.72, 0.5272, 0.7499], ["La", "1a", 0.749, 0.776, 0.5225], ["La", "1a", 0.7516, 0.2852, 0.0271], ["La", "1a", 0.7779, 0.0238, 0.3009], ["La", "1a", 0.975, 0.251, 0.778], ["Gd", "1a", 0.0291, 0.8049, 0.2742], ["Gd", "1a", 0.2195, 0.529, 0.2445], ["Gd", "1a", 0.4994, 0.5593, 0.0588], ["O", "1a", 0.01, 0.0406, 0.2592], ["O", "1a", 0.017, 0.0186, 0.7569], ["O", "1a", 0.0195, 0.2898, 0.5622], ["O", "1a", 0.2117, 0.7489, 0.7573], ["O", "1a", 0.2287, 0.5089, 0.9937], ["O", "1a", 0.2301, 0.0242, 0.5437], ["O", "1a", 0.2618, 0.5175, 0.4893], ["O", "1a", 0.2766, 0.0444, 0.0637], ["O", "1a", 0.2819, 0.797, 0.2929], ["O", "1a", 0.4754, 0.541, 0.292], ["O", "1a", 0.4795, 0.2652, 0.4888], ["O", "1a", 0.4876, 0.5058, 0.8011], ["O", "1a", 0.5062, 0.3132, 0.015], ["O", "1a", 0.5162, 0.8083, 0.0542], ["O", "1a", 0.521, 0.0116, 0.7876], ["O", "1a", 0.7123, 0.006, 0.5116], ["O", "1a", 0.7227, 0.7879, 0.7676], ["O", "1a", 0.7367, 0.2392, 0.2528], ["O", "1a", 0.7614, 0.3132, 0.7931], ["O", "1a", 0.7765, 0.7554, 0.2742], ["O", "1a", 0.7858, 0.5457, 0.5362], ["O", "1a", 0.9806, 0.7388, 0.0061], ["O", "1a", 0.9858, 0.5534, 0.2657], ["O", "1a", 0.9997, 0.2596, 0.0465]]}}, "notes_on_the_results": {"notes": ["Through its 6 O, each La shares edges with 3 to 6 La and 0 to 3 Gd, and corners with 4 to 6 La (La–O–La 118 to 125°) and 0 to 2 Gd. Through their 6 O, Gd1 and Gd3 each share edges with 5 La and 1 Gd, and corners with 5 La and 1 Gd (Gd–O–Gd 130°). Through its 6 O, Gd2 shares edges with 4 La and 2 Gd, and corners with 6 La.", "Another structure of this formula, one built by analogy with a form of Gd₃Y₁₃O₂₄, in space group C2, is level with the crystal, and has nearly the same volume.", "The relaxed crystal is itself among the listed phases, one built by analogy with a form of Gd₃Y₁₃O₂₄.", "The magnetic order is undecided, since the lowest states are too close to rank with confidence.", "The band gap runs from the top of the valence bands at the zone-boundary point k = (0, 0, 0.5) in the majority spin to the bottom of the conduction bands at Γ in the other. The least direct gap within one spin lies at Γ. Here k is in the reciprocal axes of the conventional cell."]}, "run_times": {"relaxation_and_ground_state": ["The learned potential PET-OMat, first guess at the structure, which DFT may not use (40 atoms): 6 s on 4 vCPUs (Intel Xeon).", "r²SCAN single point, 42 runs (spin-polarised): from 33 s (40 atoms, 16 k-points, light settings) to 5.1 min (80 atoms, 32 k-points) on 16 vCPUs (AMD EPYC), summing to 42 min.", "r²SCAN relaxation (40 atoms, 18 k-points, spin-polarised, 6 steps): 85 s on 16 vCPUs (AMD EPYC).", "r²SCAN single point with band energies, 2 runs (40 atoms, 4×4×4 k-mesh, spin-polarised): 3.2 min (bands at 26 k-points) and 5.1 min (bands at 76 k-points) on 16 vCPUs (AMD EPYC).", "Together these used 14 vCPU-hours."]}}